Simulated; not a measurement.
{"formula": "CaLa2Rh", "space_group": "R-3m", "property": "magnetic ground state among collinear orders", "method": {"name": "r²SCAN", "program": "dft", "known_error": "On metals with no moment on V to Ni or in an f shell in our tests, it told rightly whether a magnet has a net moment or is an antiferromagnet in 4 of 7, gave moments to 7 of 18 that have no magnetic order, and made weak magnets' moments several times too large. Its competing phases and elements may have used any of our builds. Put on one zero, their energies agreed within 0.13 meV per atom in nine of ten, but about one magnetic run in fifty ended in another state."}, "notes": ["The moments are spins alone, and a site's is that within a sphere whose radius is about 0.4 of its atom's shortest bond.", "The polarisation is averaged over about 0.1 eV."], "caution": "Some of these results are doubtful; see the notes after them.", "values": {"magnetic_order": "ferromagnetic", "kind_of_order_is_decided_in_this_method": false, "net_moment_μB_per_formula_unit": 0.45, "magnetisation_T": 0.036, "site_moments_μB": {"Ca": 0.08}, "spin_polarisation_at_fermi_level_percent": 10, "list_of_orders": [{"order": "parallel spins", "energy_meV_per_magnetic_atom": 0}, {"order": "no moments", "energy_meV_per_magnetic_atom": 10.6}]}, "structure": {"cell": {"a": 4.124, "c": 30.02}, "sites": [["Ca", "3a", 0, 0, 0], ["La", "6c", 0, 0, 0.2192], ["Rh", "3b", 0, 0, 0.5]], "relaxed_in": "r²SCAN", "starting_structure": "a calculated one from the Alexandria database"}, "ground_state": {"method": "r²SCAN", "program": "dft", "energy_above_hull_meV_per_atom": 39}, "notes_on_the_results": {"notes": ["By their coarse meshes of k-points, the list's energies can be several meV off.", "The magnetic order is undecided, since a rougher run with opposed spins, which are slight within the atomic spheres, ended near or below parallel spins and wasn't followed up. The values are for the lowest of the other states. DFT often gives a metal weak moments that the real one lacks, so this one's may not be real.", "No state is clearly lower than this one, of those found from five collinear starts. The list's distances and energies, per Ca, are from rougher runs with fewer k-points, on the structure relaxed from parallel spins. With the two compared states relaxed and with the full k-points, the best other state lies 5.7 meV per Ca higher. Most of the moment lies outside the spheres of the atoms that count as magnetic, so these energies aren't couplings between those atoms' spins. One rougher run, whose opposed spins are slight within the atomic spheres, ended 2.0 meV per Ca above parallel spins, and isn't counted among the other states. So parallel spins may lead by less or not at all."]}}